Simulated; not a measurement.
{"title": "On β-ZrF₄(100) with one added ZrF₄ unit, one Zr atom takes 1 CH₃CN", "sort": "ligand addition", "process": "A model of a step in thermal atomic layer etching. Materials and reagents are varied systematically, so this pair needn't be a known or workable etch.", "surface": "β-ZrF₄(100) with one added ZrF₄ unit. The reacting atom is the added Zr. As prepared it has 6 F as neighbours, of which 2 F are terminal. But the starting surface here is a rebuilt form that a search found, 0.06 eV below the prepared one in r²SCAN+rVV10, in which the Zr atom has 6 F as neighbours.", "notation": "Each energy is that of its equation's right side less the left, so it's negative where energy is released. What isn't in square brackets is a gas.", "series": [{"series": "On fluorides and fluorinated surfaces, a metal atom takes 1 CH₃CN", "what_changes": "the surface", "here": "β-ZrF₄(100) with one added ZrF₄ unit"}, {"series": "On β-ZrF₄(100) with one added ZrF₄ unit, one Zr atom takes 1 of a neutral base", "what_changes": "the ligand", "here": "CH₃CN"}, {"series": "On β-ZrF₄(100) with one added ZrF₄ unit, one Zr atom takes one CH₃CN after another", "what_changes": "their number", "here": 1}], "method": {"slab": "The slab was cut from the crystal, at r²SCAN+rVV10's lattice, as a stoichiometric and nonpolar one whose ending the learned potential PET-MAD chose. Both its sides were relaxed in r²SCAN+rVV10 before its lowest atoms were held. One formula unit was then put on top, in the lowest place that the potential found, as a model of a rough surface. A search with that potential then led to a lower form of its top, which DFT confirmed and relaxed. For this record DFT relaxed all but the 54 held atoms of the slab's 165 (Zr₃₃F₁₃₂), in a periodic cell of 12.59 by 12.59 Å at 75° (1.54 nm²) that is 35 Å high.", "dft": "Plane-wave PAW DFT in our DFT code, with a cutoff of 570 eV (around which the plane waves fade out), the Γ point alone, Gaussian smearing of 0.02 eV and a dipole correction. Each gas is one molecule in a box, at the same cutoff. Structures were converged on r²SCAN+rVV10's own forces, to 0.03 eV/Å unless a doubt says otherwise, by our optimiser, in which a learned potential only chooses the next point. Each energy is then a single point with a search for lower electronic states, magnetic ones included. The values in HSE06-D3(BJ), rev-vdW-DF2, RPBE and ωB97M-V are such single points on r²SCAN+rVV10's structures, and not those methods' own minima or saddles. RPBE has no dispersion term, so can put a state that dispersion binds, as it does a large adsorbed molecule, far too high.", "search": "Each changed surface was searched with the potential PET-MAD-S 1.6, learned from r²SCAN without spin, with D3(BJ) added, in 240 to 480 relaxations from random starts, short hot dynamics, ligands placed anew and hops of anions. Only forms in which every ligand is whole and bonded to the reacting atom, and no other metal atom has moved by over 1.6 Å, were counted. Those counts include a deeper search, from new starts and with more moves of anions, for the surface without its Zr atom and 4 F. The vacancy was also searched without the limit on moves, which gained 0.1 eV at most. More starts were then made from these states' forms and their relatives' (with other ligands, or more or fewer, on this slab or a like one), and most were first relaxed and ranked with a second learned potential. Such a start led DFT to the given form of [the starting surface]. This record's counts and times leave out that ranking, and the starts that weren't kept. Molecules' shapes and spins were searched with the learned potential OrbMol-v2. DFT relaxed the lowest one or few of each, and its own lowest is given. A lower form may exist.", "crystal": "The bulk crystal is ZrF₄ in the space group C2/c, relaxed in r²SCAN+rVV10, with a 3×3×4 mesh of k-points."}, "known_errors": ["This sort of step hasn't been checked against measurements on surfaces.", "A search with twice the effort and another seed led DFT to a form of one of the changed surfaces over 0.1 eV lower in 11 of 46 repeated cases (by up to 1.33 eV). Those repeats were made without any deeper search. On halides, slabs with 1.5 to 2.1 times the atoms changed 12 cases' energies by 0.076 eV on average (2.1% of their mean size), and by at most 0.22. VASP, on the same structures and where it found the same total moments, changed 26 cases' energies by 0.035 eV on average (1.3% of their mean size), and by at most 0.18. A finer k-mesh changed 24 cases' energies by 0.007 eV on average (0.2% of their mean size), and by at most 0.08.", "With two or more ligands on the atom, one search alone can miss a far lower form. ", "Molecules and crystals passed our check of the changes between like cases, against measured or tabulated enthalpies, which include the vibrations that these energies lack. r²SCAN+rVV10's mean errors, with their shares of the enthalpies' mean size, were 0.17 eV (5%) for 19 sublimations of halides, 0.10 eV (9%) for 13 gaseous dimers and adducts, 0.31 eV (33%) for 9 gas reactions that each exchange two to four F for Cl (half of it from InF₃ alone) and 0.33 eV (35%) for 4 reactions that form gaseous acetylacetonates. In the first two groups its values mostly lie above the enthalpies. On r²SCAN+rVV10's structures the four shares were 4, 8, 50 and 52% in HSE06-D3(BJ); 11, 10, 39 and 46% in rev-vdW-DF2; 43, 42, 41 and 53% in RPBE; 4, 5, 35 and 24% in ωB97M-V.", "Energies are electronic ones, extrapolated to no smearing, with no zero-point, thermal or entropy terms and no spin–orbit coupling. They hold for this slab and coverage, and the slab's size wasn't varied for this case.", "These are differences between minima. No barrier was calculated, nor any decomposition of the ligands, and each gas is the one written molecule, though some would condense or form larger ones."], "values": [{"quantity": "energy to take up the last ligand", "definition": "[the starting surface] + CH₃CN → [the surface with 1 CH₃CN on its Zr atom]", "eV": {"r²SCAN+rVV10": -1.38, "HSE06-D3(BJ)": -1.58, "rev-vdW-DF2": -1.54, "RPBE": -1.66, "ωB97M-V": -1.37}, "agreement": "The 4 methods with dispersion agree on the sign, and span 0.21 eV, or 15% of r²SCAN+rVV10's value. RPBE, without dispersion, has the same sign as r²SCAN+rVV10."}, {"quantity": "energy for the atom to leave with its ligands", "definition": "[the surface with 1 CH₃CN on its Zr atom] → [the surface without its Zr atom and 4 F] + ZrF₄(CH₃CN)", "eV": {"r²SCAN+rVV10": 2.67, "HSE06-D3(BJ)": 2.37, "rev-vdW-DF2": 2.04, "RPBE": 0.33, "ωB97M-V": 2.7}, "agreement": "The 4 methods with dispersion agree on the sign, and span 0.66 eV, or 25% of r²SCAN+rVV10's value. RPBE, without dispersion, has the same sign as r²SCAN+rVV10."}, {"quantity": "energy for the atom to leave as its plain halide", "definition": "[the starting surface] → [the surface without its Zr atom and 4 F] + ZrF₄", "eV": {"r²SCAN+rVV10": 2.1, "HSE06-D3(BJ)": 1.54, "rev-vdW-DF2": 1.21, "RPBE": -0.87, "ωB97M-V": 2.12}, "agreement": "The 4 methods with dispersion agree on the sign, and span 0.91 eV, or 43% of r²SCAN+rVV10's value. RPBE, without dispersion, has the opposite sign to r²SCAN+rVV10."}, {"quantity": "energy of the whole removal from this site", "definition": "[the starting surface] + CH₃CN → [the surface without its Zr atom and 4 F] + ZrF₄(CH₃CN)", "eV": {"r²SCAN+rVV10": 1.29, "HSE06-D3(BJ)": 0.78, "rev-vdW-DF2": 0.5, "RPBE": -1.34, "ωB97M-V": 1.33}, "agreement": "The 4 methods with dispersion agree on the sign, and span 0.83 eV, or 64% of r²SCAN+rVV10's value. RPBE, without dispersion, has the opposite sign to r²SCAN+rVV10."}, {"quantity": "energy of the whole removal from the bulk crystal", "definition": "[one Zr atom's share of the bulk crystal] + CH₃CN → ZrF₄(CH₃CN)", "eV": {"r²SCAN+rVV10": 1.78, "HSE06-D3(BJ)": 1.53, "rev-vdW-DF2": 1.18, "RPBE": -0.09, "ωB97M-V": 1.83}, "agreement": "The 4 methods with dispersion agree on the sign, and span 0.65 eV, or 37% of r²SCAN+rVV10's value. RPBE, without dispersion, has the opposite sign to r²SCAN+rVV10."}], "notes": ["HSE06-D3(BJ), rev-vdW-DF2 and above all RPBE put the prepared surface below the rebuilt one, which shifts their values wherever only one side is rebuilt.", "With 1 CH₃CN, 1 of the surface's own F has gone to a new site, and that state's energy includes this, on which the methods can differ much."], "states": {"about": "All of these are r²SCAN+rVV10's, unless a key names another method. An atom's number is its place in the cell, and a bonded neighbour is any atom within about 1.3 times the sum of the covalent radii. A slab's gap and edges are those of the whole thin slab at its k-points, surface states and underside included, so they aren't the material's own. Where a molecule has no bound empty level, its LUMO is a state of its box. The dipole is the whole cell's, and is positive where its positive end is on top. Numbers differ from state to state. Positions are those of the reacting atom, its ligands and their bonded neighbours, or of the atoms around a vacancy, with the vacuum along +z.", "each": [{"state": "the starting surface", "formula": "Zr₃₃F₁₃₂", "other_starts_relaxed_by_dft_lie_higher_by_eV": [0.06], "bonded_neighbours_Å": {"Zr161": "F164 1.88, F146 2.00, F165 2.04, F162 2.07, F141 2.07, F163 2.08"}, "bonds_that_tie_it_to_the_surface_Å": {"Zr161": [2.0, 2.04, 2.07, 2.07, 2.08]}, "bader_charges_e": {"Zr161": 2.88}, "gap_eV": {"r²SCAN+rVV10": 5.35, "HSE06-D3(BJ)": 6.89}, "band_edges_from_the_vacuum_eV": {"r²SCAN+rVV10": {"highest_filled": -10.2, "lowest_empty": -4.84}, "HSE06-D3(BJ)": {"highest_filled": -11.37, "lowest_empty": -4.48}}, "dipole_e_Å": 0.36, "positions_Å": "F141 9.02 8.54 17.37; F146 10.94 7.50 18.76; Zr161 9.47 8.69 19.39; F162 7.69 9.72 19.18; F163 10.50 10.39 18.79; F164 9.75 8.88 21.24; F165 8.31 7.00 19.41"}, {"state": "the surface with 1 CH₃CN on its Zr atom", "formula": "Zr₃₃C₂H₃NF₁₃₂", "other_starts_relaxed_by_dft_lie_higher_by_eV": [0.06, 0.15, 0.16], "bonded_neighbours_Å": {"Zr161": "F146 1.88, F164 1.90, F165 2.07, F162 2.07, F141 2.21, N166 2.28"}, "bonds_that_tie_it_to_the_surface_Å": {"Zr161": [2.07, 2.07, 2.21]}, "ligands'_bonds_to_metal_atoms_Å": ["CH₃CN: N166–Zr161 2.28"], "rise_from_its_starting_place_Å": 0.77, "bader_charges_e": {"Zr161": 2.84, "N166": -1.43, "sum over the ligands": 0.11}, "gap_eV": {"r²SCAN+rVV10": 5.47, "HSE06-D3(BJ)": 6.65}, "band_edges_from_the_vacuum_eV": {"r²SCAN+rVV10": {"highest_filled": -9.98, "lowest_empty": -4.51}, "HSE06-D3(BJ)": {"highest_filled": -10.82, "lowest_empty": -4.17}}, "dipole_e_Å": 0.65, "positions_Å": "F141 7.28 9.85 19.27; F146 10.73 8.51 21.00; Zr161 9.11 8.97 20.15; F162 9.93 9.82 18.45; F164 7.92 8.56 21.57; F165 8.59 7.31 19.02; N166 9.31 11.14 20.83; C167 9.60 12.25 20.84; C168 9.97 13.63 20.84; H169 10.41 13.89 21.81; H170 9.09 14.25 20.66; H171 10.71 13.80 20.06"}, {"state": "CH₃CN", "formula": "C₂H₃N", "bader_charges_e": {"N1": -1.26}}, {"state": "the surface without its Zr atom and 4 F", "formula": "Zr₃₂F₁₂₈", "other_starts_relaxed_by_dft_lie_higher_by_eV": [0.28], "bonded_neighbours_Å": {"F141": "Zr21 1.88", "F160": "Zr23 1.87", "Zr21": "F141 1.88, F142 1.91, F114 2.12, F111 2.14, F127 2.17, F110 2.21, F128 2.25", "Zr30": "F147 1.87, F128 2.02, F117 2.04, F134 2.04, F139 2.05, F109 2.12", "Zr26": "F148 1.87, F118 2.07, F122 2.08, F120 2.08, F125 2.10, F126 2.15, F121 2.20", "Zr22": "8 F at 2.07 to 2.14"}, "gap_eV": {"r²SCAN+rVV10": 5.56, "HSE06-D3(BJ)": 7.06}, "dipole_e_Å": 0.02, "positions_Å": "Zr21 5.99 9.62 17.95; Zr22 8.85 8.41 15.14; Zr26 12.36 7.21 17.04; Zr30 7.30 5.73 17.91; F141 6.92 10.15 19.50; F160 11.33 11.30 18.92"}, {"state": "ZrF₄(CH₃CN)", "formula": "ZrC₂H₃NF₄", "bonded_neighbours_Å": {"Zr1": "F5 1.91, F3 1.92, F4 1.92, F2 1.92, N6 2.44"}, "bader_charges_e": {"Zr1": 2.77, "F2": -0.71, "F3": -0.71, "F4": -0.71, "F5": -0.7, "N6": -1.35}, "homo_lumo_gap_eV": {"r²SCAN+rVV10": 7.45, "HSE06-D3(BJ)": 8.91}, "positions_Å": "Zr1 8.30 10.53 7.51; F2 9.13 9.23 6.38; F3 6.46 10.24 7.99; F4 9.41 11.42 8.80; F5 8.08 11.96 6.25; N6 8.58 8.72 9.12; C7 8.71 7.87 9.88; C8 8.88 6.80 10.83; H9 9.33 7.19 11.74; H10 9.53 6.03 10.40; H11 7.91 6.36 11.06"}, {"state": "ZrF₄", "formula": "ZrF₄", "bonded_neighbours_Å": {"Zr1": "F5 1.90, F3 1.90, F2 1.90, F4 1.90"}, "bader_charges_e": {"Zr1": 2.75, "F5": -0.69}}]}, "run_times": ["r²SCAN+rVV10 relaxation in our DFT code, with the learned potential PET-MAD choosing the steps, 10 runs (160 to 171 atoms): 61 to 449 s each on 16 vCPUs (AMD EPYC, AMD EPYC 9755, Intel Xeon).", "r²SCAN+rVV10 single point in our DFT code, with a search for lower electronic states, 10 runs (160 to 171 atoms): 142 to 1,078 s each on 16 vCPUs (AMD EPYC, AMD EPYC 9755, Intel Xeon).", "search for low forms with the learned potential PET-MAD and D3(BJ), 5 runs (160 to 171 atoms): 2,609 to 5,246 s each on 16 vCPUs (AMD EPYC, Intel Xeon).", "search for low forms with the learned potential PET-MAD and D3(BJ) (165 atoms): 3,458 s on 32 vCPUs (AMD EPYC).", "rev-vdW-DF2 single point in our DFT code, with a search for lower electronic states, 4 runs (160 to 171 atoms): 96 to 269 s each on 16 vCPUs (AMD EPYC, AMD EPYC 9755, Intel Xeon).", "RPBE single point in our DFT code, with a search for lower electronic states, 4 runs (160 to 171 atoms): 77 to 221 s each on 16 vCPUs (AMD EPYC, AMD EPYC 9755, Intel Xeon).", "HSE06-D3(BJ) single point in our DFT code, with a search for lower electronic states, 2 runs (165 to 171 atoms): 23 to 32 s each on one H100.", "ωB97M-V single point in our DFT code, with a search for lower electronic states, 2 runs (165 to 171 atoms): 79 to 100 s each on one H100.", "search for a molecule's low forms with the learned potential OrbMol-v2, 3 runs (5 to 11 atoms): 13 to 19 s each on 8 vCPUs (AMD EPYC, Intel Xeon).", "r²SCAN+rVV10 relaxation of a molecule in our DFT code, with the learned potential OrbMol-v2 choosing the steps, 3 runs (5 to 11 atoms): 17 to 47 s each on 16 vCPUs (AMD EPYC, Intel Xeon).", "r²SCAN+rVV10 single point of a molecule in our DFT code, with a search for lower electronic states, 3 runs (5 to 11 atoms): 44 to 152 s each on 8 vCPUs (AMD EPYC, AMD EPYC 9755, Intel Xeon).", "rev-vdW-DF2 single point of a molecule in our DFT code, with a search for lower electronic states, 3 runs (5 to 11 atoms): 20 to 54 s each on 8 vCPUs (AMD EPYC, Intel Xeon).", "RPBE single point of a molecule in our DFT code, with a search for lower electronic states, 3 runs (5 to 11 atoms): 12 to 27 s each on 8 vCPUs (AMD EPYC, AMD EPYC 9755).", "HSE06-D3(BJ) single point of a molecule in our DFT code, with a search for lower electronic states (6 atoms): 26 s on 8 vCPUs (AMD EPYC).", "a run of our DFT code that needed more memory (6 atoms): 226 s on 8 vCPUs (Intel Xeon).", "ωB97M-V single point of a molecule in our DFT code, with a search for lower electronic states (6 atoms): 77 s on 16 vCPUs (AMD EPYC).", "HSE06-D3(BJ) single point in our DFT code, with a search for lower electronic states, 2 runs (160 atoms): 21 to 22 s each on one H200.", "ωB97M-V single point in our DFT code, with a search for lower electronic states, 2 runs (160 atoms): 59 to 61 s each on one H200.", "HSE06-D3(BJ) single point of a molecule in our DFT code, with a search for lower electronic states (11 atoms): 10 s on one H100.", "ωB97M-V single point of a molecule in our DFT code, with a search for lower electronic states (11 atoms): 19 s on one H100.", "HSE06-D3(BJ) single point of a molecule in our DFT code, with a search for lower electronic states (5 atoms): 12 s on one H200.", "ωB97M-V single point of a molecule in our DFT code, with a search for lower electronic states (5 atoms): 14 s on one H200.", "r²SCAN+rVV10 single point of the bulk crystal in our DFT code, with a search for lower electronic states (30 atoms): 18 s on 16 vCPUs (AMD EPYC).", "rev-vdW-DF2 single point of the bulk crystal in our DFT code, with a search for lower electronic states (30 atoms): 11 s on 16 vCPUs (AMD EPYC).", "RPBE single point of the bulk crystal in our DFT code, with a search for lower electronic states (30 atoms): 10 s on 16 vCPUs (AMD EPYC).", "HSE06-D3(BJ) single point of the bulk crystal in our DFT code, with a search for lower electronic states (30 atoms): 23 s on one H200.", "ωB97M-V single point of the bulk crystal in our DFT code, with a search for lower electronic states (30 atoms): 36 s on one H200."]}